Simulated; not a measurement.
{"formula": "Zr4V3WFe4", "space_group": "Amm2", "property": "relaxed structure and formation energy", "method": {"name": "r²SCAN", "program": "dft", "known_error": "On magnetic metals in our tests, it missed measured formation enthalpies by 0.08 eV per atom and volumes by 2% on average. Its competing phases and elements may have used any of our builds. Put on one zero, their energies agreed within 0.13 meV per atom in nine of ten, but about one magnetic run in fifty ended in another state."}, "notes": ["A learned potential took the relaxation's first steps, and DFT finished it. No distortion of lower symmetry was looked for, except any that an order of spins or orbitals brings, so the crystal may be unstable against one.", "The values with spin–orbit coupling rest on a further run, with no atom moved and the spins started along c. All the others leave it out.", "The hull is built from a list of measured and predicted phases of these elements, in the same method. Most of those were relaxed by a learned potential and then loosely by DFT, which in a few left the potential's cell as it was.", "In our tests the cohesive energies of 22 transition metals missed by 0.4 eV per atom on average, and a compound carries its elements' errors in proportion.", "The states at the Fermi level are averaged over about 0.1 eV.", "A label such as Zr1 counts that element's sites, in the structure's order.", "Our list of phases has no other structure of this formula, so none was compared.", "r²SCAN puts the magnetic metals Cr, Fe and Co too low in energy beside many of their compounds, so one that has been made can seem unstable, most of all where that element is among its competing phases. In our tests, the formation energies of CoSb, Co₂P, Zr₂Co, HfCo₂, FeGe, FeSi and Cr₃Si lay about 0.1 to 0.2 eV per atom above measured ones, but those of Pt's alloys with Cr or Fe (CrPt₃, FePt, FePt₃ and Fe₃Pt) lay about as far below.", "r²SCAN can give a metal moments that are too large, or that the real one lacks, and can choose the wrong order."], "values": {"formation_energy_eV_per_atom": -0.105, "energy_above_hull_meV_per_atom": 19, "cohesive_energy_eV_per_atom": 5.39, "band_gap_eV": 0.0, "states_at_fermi_level_per_eV_per_atom": 0.71, "unenhanced_sommerfeld_coefficient_mJ_per_K2_per_mol_of_atoms": 1.68, "density_g_per_cm3": 7.97, "volume_Å3_per_atom": 16.05, "magnetic_order": "antiferromagnetic", "kind_of_order_is_decided_in_this_method": true, "net_moment_μB_per_formula_unit": 0.0, "formation_energy_with_spin_orbit_eV_per_atom": -0.104, "band_gap_with_spin_orbit_eV": 0.0, "states_at_fermi_level_with_spin_orbit_per_eV_per_atom": 0.73, "dimensions_of_bonding": 3, "is_polar": true, "nearest_neighbours_Å": {"V–Fe": 2.51, "V–W": 2.54, "Zr–Fe": 2.96}, "neighbours": {"Zr1": "7 Fe at 2.97 to 3.03 Å, 4 V (2 at 3.01 and 2 at 3.04 Å), 1 W at 3.03 Å and 4 Zr (1 at 3.10, 1 at 3.13 and 2 at 3.15 Å)", "Zr2": "5 Fe (2 at 2.96, 2 at 3.00 and 1 at 3.02 Å), 5 V (1 at 3.01, 2 at 3.04 and 2 at 3.05 Å), 2 W at 3.05 Å and 4 Zr (1 at 3.10, 2 at 3.15 and 1 at 3.28 Å)", "V1": "6 Fe (2 at 2.51, 2 at 2.56 and 2 at 2.57 Å) and 6 Zr at 3.01 Å [icosahedron]", "V2": "2 W at 2.54 and 2.58 Å, 2 V at 2.57 and 2.58 Å, 2 Fe at 2.62 Å and 6 Zr (4 at 3.04 and 2 at 3.05 Å) [icosahedron]", "W": "4 V (2 at 2.54 and 2 at 2.58 Å), 2 Fe at 2.62 Å and 6 Zr (2 at 3.03 and 4 at 3.05 Å) [icosahedron]", "Fe1": "3 V (1 at 2.51 and 2 at 2.62 Å), 2 Fe at 2.56 Å, 1 W at 2.62 Å and 6 Zr (3 at 3.00, 2 at 3.01 and 1 at 3.02 Å) [icosahedron]", "Fe2": "2 V at 2.56 and 2.57 Å, 4 Fe (3 at 2.56 and 1 at 2.59 Å) and 6 Zr (2 at 2.96, 2 at 2.97 and 2 at 3.03 Å) [icosahedron]"}, "lowest_mixture_of_other_formulas": [{"formula": "ZrVFe", "space_group": "Imma", "share_of_atoms": 0.667, "formation_energy_eV_per_atom": -0.107, "structure_is_from": "Alexandria"}, {"formula": "ZrFe2", "space_group": "Fd-3m", "share_of_atoms": 0.167, "formation_energy_eV_per_atom": -0.199, "structure_is_from": "the Materials Project"}, {"formula": "Zr2VW3", "space_group": "R-3m", "share_of_atoms": 0.167, "formation_energy_eV_per_atom": -0.116, "structure_is_from": "our own calculations"}], "energy_above_that_mixture_meV_per_atom": 19}, "structure": {"cell": {"a": 8.442, "b": 5.151, "c": 8.858}, "sites": [["Zr", "4c", 0.1855, 0, 0], ["Zr", "4c", 0.3059, 0, 0.3307], ["V", "2a", 0, 0, 0.506], ["V", "4e", 0.5, 0.2508, 0.5813], ["W", "2b", 0.5, 0, 0.834], ["Fe", "4c", 0.2446, 0, 0.6662], ["Fe", "4d", 0, 0.2483, 0.255]], "relaxed_in": "r²SCAN", "before_relaxation": {"source": "a calculated one, made by putting other elements into a structure from the Materials Project or the Crystallography Open Database and relaxing it with the learned potential PET-OMat", "space_group": "Amm2", "cell": {"a": 8.336, "b": 5.154, "c": 8.748}, "sites": [["Zr", "4c", 0.183, 0, 0], ["Zr", "4c", 0.302, 0, 0.332], ["V", "2a", 0, 0, 0.5049], ["V", "4e", 0.5, 0.2499, 0.581], ["W", "2b", 0.5, 0, 0.8324], ["Fe", "4c", 0.241, 0, 0.6647], ["Fe", "4d", 0, 0.2491, 0.256]]}}, "notes_on_the_results": {"notes": ["The formation energy is relative to ω-Zr (lower in r²SCAN than its usual form), bcc V, bcc W and ferromagnetic bcc Fe."]}, "run_times": {"relaxation_and_ground_state": ["The learned potential PET-OMat, first guess at the structure, which DFT may not use (12 atoms): 7 s on 4 vCPUs (Intel Xeon).", "r²SCAN single point (12 atoms, 48 k-points, spin-polarised): 93 s on 4 vCPUs (AMD EPYC).", "r²SCAN single point (12 atoms, 216 k-points, spin-polarised, light settings): 70 s on 16 vCPUs (AMD EPYC).", "r²SCAN relaxation, 3 runs (spin-polarised): from 36 s (12 atoms, 216 k-points, 7 steps) to 1.8 min (24 atoms, 120 k-points, 7 steps) on 16 vCPUs (AMD EPYC), summing to 3.5 min.", "r²SCAN single point (12 atoms, 256 k-points, light settings): 31 s on 4 vCPUs (AMD EPYC).", "r²SCAN single point, 29 runs (spin-polarised): from 14 s (12 atoms, 256 k-points, light settings) to 87 s (24 atoms, 256 k-points) on 16 vCPUs (AMD EPYC), summing to 19 min.", "r²SCAN single point with band energies (24 atoms, 256 k-points, bands at 128 k-points, spin-polarised): 2.4 min on 16 vCPUs (AMD EPYC).", "r²SCAN single point with density of states (24 atoms, 60 k-points, 480-point k-mesh for the density of states, spin-polarised): 78 s on 16 vCPUs (AMD EPYC).", "r²SCAN+SOC single point with density of states (24 atoms, 60 k-points, 480-point k-mesh for the density of states): 3.2 min on 16 vCPUs (AMD EPYC).", "Together these used 8.3 vCPU-hours."]}}